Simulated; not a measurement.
{"formula": "Y2TiO5", "space_group": "Pnma", "property": "point defect", "of": {"defect": "Nb on Ti's site"}, "method": {"name": "HSE06 supercell at one k-point, with the atoms held where r²SCAN left them after a search in PBEsol, and corrected for its size", "program": "VASP 6.6.1, with our DFT code for the band gap and the permittivities, and pydefect 0.10.1 for the correction", "known_error": "Twenty donors' levels were 0.13 eV from measured ones on average, but the eight deeper than 0.1 eV were 0.3 off and the worst 1.2."}, "notes": ["Charges from +1 to −1 were calculated, in a supercell of 96 atoms whose images lie 10.3 Å apart. There, at one mean-value k-point, away from Γ, VASP relaxed nine defect structures with PBEsol, and then, with r²SCAN, the best at each charge that the defect held. A relaxation stops, often at its first step in the second functional, once it is predicted to gain under 4 meV more in the first or 8 meV in the second, and that gain is counted. One that runs out of steps may have up to 50 meV left. The size correction (after Kumagai and Oba) uses a static permittivity of 12.9 to 17.0 by axis.", "Where Nb has a partly filled d or f shell, its levels are less sure, since its structures and spins are r²SCAN's, and a hybrid too can misplace such a shell.", "Only the nearest neighbours are listed, so longer bonds may be left out.", "The remaining notes are on the crystal's structure and ground state.", "In a wide-gap oxide of Ti, V, Nb, Ta, Mo or W, the gap in r²SCAN is typically 0 to 15% below the measured edge of absorption, by our tests."], "caution": "Some of these results are doubtful; see the notes after them.", "structure": {"cell": {"a": 10.34, "b": 3.687, "c": 11.242}, "sites": [["Y", "4c", 0.1158, 0.25, 0.2232], ["Y", "4c", 0.1363, 0.25, 0.5563], ["Ti", "4c", 0.1735, 0.25, 0.8809], ["O", "4c", 0.0063, 0.25, 0.846], ["O", "4c", 0.2248, 0.25, 0.0429], ["O", "4c", 0.256, 0.25, 0.7299], ["O", "4c", 0.2653, 0.25, 0.3836], ["O", "4c", 0.4944, 0.25, 0.1052]], "relaxed_in": "r²SCAN", "starting_structure": "a calculated one from the Materials Project"}, "values": {"host_band_gap_eV": 5.19, "stable_charges": [1, 0, -1], "transition_levels": [{"charges": "+1/0", "above_valence_band_eV": 4.12, "below_conduction_band_eV": 1.07}, {"charges": "0/-1", "above_valence_band_eV": 5.07, "below_conduction_band_eV": 0.12}]}, "ground_state": {"method": "r²SCAN", "program": "our DFT code", "energy_above_hull_meV_per_atom": 0, "magnetic_order": "none"}, "notes_on_the_results": {"notes": ["VASP then ran HSE06 on three of the defect's structures and on the perfect cell, with the atoms held. Those are the states that were stable in r²SCAN or might become so, and the hybrid hasn't tested any other charge. The valence-band top is the perfect cell's highest level, moved by r²SCAN's step from its k-point to the true top, and the gap of 5.2 eV is HSE06's by our DFT code.", "As the Fermi level rises through the gap, the defect's charge goes from +1 to 0, then −1. (+1/0) lies 4.12 eV above the valence-band top and 1.07 eV below the conduction-band bottom. (0/−1) lies 5.07 eV above the valence-band top and 0.12 eV below the conduction-band bottom.", "Counting from the valence-band top, the study from r²SCAN's energies, in the same gap, has (+1/0) at 4.17 eV; (0/−1) at 4.87 eV.", "At a charge of +1, it has 5 O at 1.84 to 1.96 Å, where Ti had 5 O at 1.77 to 1.95 Å. At a charge of 0, with one unpaired electron and 85% of the atoms' spin on one Nb, it has 5 O at 1.85 to 2.03 Å, where Ti had 5 O at 1.77 to 1.95 Å. At a charge of −1, it has 5 O at 1.93 to 2.26 Å, where Ti had 5 O at 1.77 to 1.95 Å, and lies 0.3 Å off the site.", "In the study in r²SCAN, the last electron at a charge of −1 is bound hardly more deeply, if at all, than one that traps itself in the perfect crystal, which gains 0.62 eV with its self-interaction avoided. So it may belong or pass to the host, and that charge may not be stable. In such a compound of Ti, HSE06's gap may be too wide as well as too narrow, and the levels' depths err with it."]}, "run_times": {"this_property": ["Our DFT code, r²SCAN single point (32 atoms, 24 k-points): 18 s on 4 vCPUs (AMD EPYC).", "Our DFT code, HSE06 single point with band energies (32 atoms, 12 k-points, bands at 3 k-points): 1.8 min on 16 vCPUs (AMD EPYC).", "Our DFT code, r²SCAN single point with band energies (32 atoms, 48 k-points, bands at 4 k-points): 40 s on 4 vCPUs (AMD EPYC).", "Our DFT code, r²SCAN DFPT Γ-point phonons, permittivity and Born charges with their ground state (32 atoms, 24 k-points, further k-points of its own for the field's response): 83 s on 16 vCPUs (AMD EPYC).", "pydefect, finite-size charge corrections, 10 runs: 3 s each on 4 vCPUs, summing to 30 s.", "Its runs, timed or not, include those on the perfect crystal, and the semilocal search for the defect's structures."]}}